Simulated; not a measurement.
{"formula": "C15H8BrCl2FO", "space_group": "Pc", "property": "Bader charges", "method": {"name": "r²SCAN+rVV10, with Bader's analysis of the density", "program": "our DFT code", "known_error": "In our tests on over 100 crystals, our DFT code's and VASP's mean charges of an element differed by 0.01 e in the median, and by about 0.3 e at most, in perchlorates, where our DFT code's match a calculation with all the electrons."}, "notes": ["Sites are numbered by element in the order of the structure's list, and are given only where an element's atoms differ by 0.05 e or more.", "A Bader charge is not an oxidation state: in a salt it's usually smaller, and in an alloy it also counts how the atoms share the space.", "Our own script averages the atoms' charges, and gives any maximum of the density on a bond between two like atoms of a non-metal or metalloid to those atoms.", "The remaining notes are on the crystal's structure and ground state.", "In a crystal of molecules, the gap in r²SCAN+rVV10 was typically 35 to 45% narrower than by G₀W₀ in our tests."], "values": {"mean_charges_e": {"C": 0.11, "H": 0.08, "O": -1.16, "Br": -0.03, "Cl": -0.21, "F": -0.69}, "charges_of_unlike_sites_e": {"C1": 0.1, "C2": 0.01, "C3": 1.07, "C4": 0.06, "C5": 0.07, "C6": -0.11, "C7": 0.0, "C8": -0.05, "C9": -0.02, "C10": -0.02, "C11": -0.04, "C12": -0.04, "C13": -0.03, "C14": 0.56, "C15": 0.04, "H1": 0.11, "H2": 0.07, "H3": 0.05, "H4": 0.08, "H5": 0.09, "H6": 0.12, "H7": 0.08, "H8": 0.07}, "mean_basin_volumes_Å3": {"C": 10.3, "H": 6.6, "O": 18.5, "Br": 34.0, "Cl": 29.8, "F": 16.4}}, "structure": {"cell": {"a": 6.586, "b": 14.245, "c": 7.399, "beta": 95.31}, "sites": [["C", "2a", 0, 0.0061, 0], ["C", "2a", 0.0916, 0.1846, 0.5496], ["C", "2a", 0.1226, 0.2867, 0.5952], ["C", "2a", 0.1898, 0.0206, 0.5812], ["C", "2a", 0.234, 0.1153, 0.6049], ["C", "2a", 0.2907, 0.3367, 0.5201], ["C", "2a", 0.3766, 0.3035, 0.3742], ["C", "2a", 0.5465, 0.3051, 0.0959], ["C", "2a", 0.5412, 0.3374, 0.2752], ["C", "2a", 0.7037, 0.3304, 0.994], ["C", "2a", 0.7006, 0.3952, 0.3501], ["C", "2a", 0.8626, 0.3862, 0.071], ["C", "2a", 0.8601, 0.4183, 0.2485], ["C", "2a", 0.8586, 0.0629, 0.4427], ["C", "2a", 0.9022, 0.1569, 0.468], ["H", "2a", 0.3009, 0.0321, 0.1283], ["H", "2a", 0.3057, 0.2392, 0.319], ["H", "2a", 0.4241, 0.2604, 0.0373], ["H", "2a", 0.7059, 0.3065, 0.8554], ["H", "2a", 0.7032, 0.4195, 0.4886], ["H", "2a", 0.7875, 0.2088, 0.4254], ["H", "2a", 0.988, 0.4038, 0.9921], ["H", "2a", 0.9835, 0.462, 0.3076], ["O", "2a", 1.007, 0.3241, 0.6927], ["Br", "2a", 0.3564, 0.4527, 0.6342], ["Cl", "2a", 0.4659, 0.1445, 0.7207], ["Cl", "2a", 0.9386, 0.123, 0.9752], ["F", "2a", 0.6762, 0.0379, 0.363]], "relaxed_in": "r²SCAN+rVV10", "starting_structure": "a measured one from the Crystallography Open Database"}, "ground_state": {"method": "r²SCAN+rVV10", "program": "our DFT code", "energy_above_hull_meV_per_atom": 278, "magnetic_order": "none"}, "notes_on_the_results": {"notes": ["The basins leave out 3% of the cell, where the density is under 0.001 electrons per bohr³.", "The remaining notes are on the crystal's structure and ground state.", "Its volume ends 5% smaller than in the measured structure from which it began. The calculation leaves out thermal and zero-point expansion."]}, "run_times": {"this_property": ["Our DFT code, r²SCAN+rVV10 single point with Bader charges (56 atoms, 60 k-points): 79 s on 16 vCPUs (Intel Xeon)."]}}